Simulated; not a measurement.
{"series": "Pairs of H in oxygen vacancies in amorphous In–Ga–Zn oxide (In:Ga:Zn = 1:3:2)", "what_changes": "the site, named by the metals about the O that was taken out", "about": "These values are gathered from the members' own records, and the series may have further members that aren't given here. A pair of members is compared in the methods that have both. The methods disagree on it if two put it in opposite orders, each by more than any stated margin, and it's otherwise too close to tell if one is within that margin. Signs are counted likewise. A percentage is null where the mean size is within the margin. Agreement between methods doesn't show that they're right.", "quantities": [{"quantity": "the level (+2/0) from the conduction edge, in eV", "methods_and_checks": ["Plane-wave PAW DFT, in periodic amorphous cells of about 72 metal atoms that a learned potential quenched and r²SCAN relaxed. r²SCAN found the structures, and the hybrids are single points there. DD-PBE0 has 1/ε∞ of exact exchange, and HISS is a double range-separated hybrid. \"HSE06, relaxed\" is no single point, but has each structure converged again in HSE06. At each charge DFT relaxed starting structures about the site, and for a full shell that stayed there a learned potential proposed more. The lowest form at the site was taken, which needn't be the lowest in the cell. Where hops were searched, it then settled, step by step, into any lower minimum that it reaches with its electrons kept, either over less than 0.2 eV or, if that minimum is no hop away, by a way no higher than its lowest hop. Values are for the settled form unless they say otherwise. At charge 0 only forms with both H on metals were searched, and others may lie lower. At +2, which was searched less widely, the pair is H₂, or one H on metal with a hydroxyl near it. A formation energy has the Fermi level at the conduction edge, counts O from ½O₂ and H from ½H₂ at rest, and has Kumagai and Oba's correction for a charge's images. A level (q/q′) is the Fermi level at which those charges tie. Levels are counted from the same method's conduction edge in the perfect cell, with its atoms at rest, so a negative one is in the gap and a positive one in the band. A site that has no such form, as one that traps nothing, has no value. From each method's conduction edge, 29 levels lay on average 0.57 eV higher in r²SCAN than in the RPA with G₀W₀'s edge, and 0.40 higher in HSE06 (19 and 14% of G₀W₀'s gap). DD-PBE0's and HISS's differed from the RPA's by 2 and 5% of it (root mean squares), though their gaps are 17% wider. In a larger sample r²SCAN's offset from the RPA was about 60% greater in Ga₂O₃ than in In-rich films, and HSE06's 35% (from seven and eight levels), so both probably understate a fall in levels with Ga. Shallow forms may ionise in a larger cell, and are commonest in films with little Ga. We found no measured thermodynamic level or formation energy of this defect in an amorphous film, so those and their trends with composition are unchecked. HSE06's gap of amorphous InGaZnO₄ is 21% under measured ones, and DD-PBE0's and HISS's are 8 to 9% over."], "members": [{"member": "cell 1, site 145 (Ga2Zn)", "r²SCAN": 0.84, "HSE06": 0.67, "DD-PBE0": 0.2, "HISS": 0.33, "HSE06, relaxed": 0.62}, {"member": "cell 2, site 85 (GaZn3)", "r²SCAN": 0.74, "HSE06": 0.5, "DD-PBE0": 0.02, "HISS": 0.13, "HSE06, relaxed": 0.48}, {"member": "cell 3, site 142 (In2GaZn)", "r²SCAN": 0.37, "HSE06": 0.06, "DD-PBE0": -0.44, "HISS": -0.4}, {"member": "cell 4, site 145 (In2Ga)", "r²SCAN": 0.29, "HSE06": 0.02, "DD-PBE0": -0.46, "HISS": -0.38, "HSE06, relaxed": 0.0}, {"member": "cell 5, site 78 (InGaZn2)", "r²SCAN": 0.51, "HSE06": 0.28, "DD-PBE0": -0.21, "HISS": -0.11, "HSE06, relaxed": 0.26}, {"member": "cell 6, site 122 (Ga2Zn2)", "r²SCAN": 0.55, "HSE06": 0.36, "DD-PBE0": -0.11, "HISS": 0.01, "HSE06, relaxed": 0.3}, {"member": "cell 7, site 104 (Ga2Zn)", "r²SCAN": 0.34, "HSE06": 0.14, "DD-PBE0": -0.33, "HISS": -0.2, "HSE06, relaxed": 0.1}, {"member": "cell 8, site 108 (GaZn3)", "r²SCAN": 0.73, "HSE06": 0.55, "DD-PBE0": 0.09, "HISS": 0.24, "HSE06, relaxed": 0.52}], "agreement": {"margin": 0.05, "all methods": {"on_each_member's_sign": {"agree": 2, "disagree": 5, "too_close_to_tell": 1}, "on_each_pair's_order": {"agree": 23, "disagree": 0, "too_close_to_tell": 5}}, "HSE06 against r²SCAN": {"on_each_member's_sign": {"agree": 7, "disagree": 0, "too_close_to_tell": 1}, "on_each_pair's_order": {"agree": 23, "disagree": 0, "too_close_to_tell": 5}, "mean_difference": -0.224, "mean_absolute_difference_as_percent_of_the_mean_size": 41.0, "mean_absolute_difference_in_changes_between_members_as_percent_of_their_mean_size": 23.1}, "DD-PBE0 against r²SCAN": {"on_each_member's_sign": {"agree": 2, "disagree": 5, "too_close_to_tell": 1}, "on_each_pair's_order": {"agree": 23, "disagree": 0, "too_close_to_tell": 5}, "mean_difference": -0.701, "mean_absolute_difference_as_percent_of_the_mean_size": 128.4, "mean_absolute_difference_in_changes_between_members_as_percent_of_their_mean_size": 28.3}, "HISS against r²SCAN": {"on_each_member's_sign": {"agree": 3, "disagree": 4, "too_close_to_tell": 1}, "on_each_pair's_order": {"agree": 23, "disagree": 0, "too_close_to_tell": 5}, "mean_difference": -0.594, "mean_absolute_difference_as_percent_of_the_mean_size": 108.7, "mean_absolute_difference_in_changes_between_members_as_percent_of_their_mean_size": 44.0}, "HSE06, relaxed against r²SCAN": {"on_each_member's_sign": {"agree": 6, "disagree": 0, "too_close_to_tell": 1}, "on_each_pair's_order": {"agree": 18, "disagree": 0, "too_close_to_tell": 3}, "mean_difference": -0.246, "mean_absolute_difference_as_percent_of_the_mean_size": 43.0, "mean_absolute_difference_in_changes_between_members_as_percent_of_their_mean_size": 12.4}}}, {"quantity": "the level (+2/0) from the conduction edge once each charge has made the most downhill of its lowest few hops, if any, in eV", "methods_and_checks": ["Plane-wave PAW DFT, in periodic amorphous cells of about 72 metal atoms that a learned potential quenched and r²SCAN relaxed. r²SCAN found the structures, and the hybrids are single points there. DD-PBE0 has 1/ε∞ of exact exchange, and HISS is a double range-separated hybrid. \"HSE06, relaxed\" is no single point, but has each structure converged again in HSE06. At each charge DFT relaxed starting structures about the site, and for a full shell that stayed there a learned potential proposed more. The lowest form at the site was taken, which needn't be the lowest in the cell. Where hops were searched, it then settled, step by step, into any lower minimum that it reaches with its electrons kept, either over less than 0.2 eV or, if that minimum is no hop away, by a way no higher than its lowest hop. Values are for the settled form unless they say otherwise. At charge 0 only forms with both H on metals were searched, and others may lie lower. At +2, which was searched less widely, the pair is H₂, or one H on metal with a hydroxyl near it. A formation energy has the Fermi level at the conduction edge, counts O from ½O₂ and H from ½H₂ at rest, and has Kumagai and Oba's correction for a charge's images. A level (q/q′) is the Fermi level at which those charges tie. Levels are counted from the same method's conduction edge in the perfect cell, with its atoms at rest, so a negative one is in the gap and a positive one in the band. A site that has no such form, as one that traps nothing, has no value. From each method's conduction edge, 29 levels lay on average 0.57 eV higher in r²SCAN than in the RPA with G₀W₀'s edge, and 0.40 higher in HSE06 (19 and 14% of G₀W₀'s gap). DD-PBE0's and HISS's differed from the RPA's by 2 and 5% of it (root mean squares), though their gaps are 17% wider. In a larger sample r²SCAN's offset from the RPA was about 60% greater in Ga₂O₃ than in In-rich films, and HSE06's 35% (from seven and eight levels), so both probably understate a fall in levels with Ga. Shallow forms may ionise in a larger cell, and are commonest in films with little Ga. We found no measured thermodynamic level or formation energy of this defect in an amorphous film, so those and their trends with composition are unchecked. HSE06's gap of amorphous InGaZnO₄ is 21% under measured ones, and DD-PBE0's and HISS's are 8 to 9% over."], "members": [{"member": "cell 1, site 145 (Ga2Zn)", "r²SCAN": 0.84, "HSE06": 0.67, "DD-PBE0": 0.2, "HISS": 0.33, "HSE06, relaxed": 0.62}, {"member": "cell 2, site 85 (GaZn3)", "r²SCAN": 0.37, "HSE06": 0.21, "DD-PBE0": -0.23, "HISS": -0.03}, {"member": "cell 3, site 142 (In2GaZn)", "r²SCAN": 0.03, "HSE06": -0.23, "DD-PBE0": -0.72, "HISS": -0.65, "HSE06, relaxed": -0.25}, {"member": "cell 4, site 145 (In2Ga)", "r²SCAN": 0.29, "HSE06": 0.02, "DD-PBE0": -0.46, "HISS": -0.38, "HSE06, relaxed": 0.0}, {"member": "cell 5, site 78 (InGaZn2)", "r²SCAN": 0.26, "HSE06": 0.05, "DD-PBE0": -0.42, "HISS": -0.27, "HSE06, relaxed": 0.02}, {"member": "cell 6, site 122 (Ga2Zn2)", "r²SCAN": 0.55, "HSE06": 0.36, "DD-PBE0": -0.11, "HISS": 0.01, "HSE06, relaxed": 0.3}, {"member": "cell 7, site 104 (Ga2Zn)", "r²SCAN": 0.14, "HSE06": -0.07, "DD-PBE0": -0.52, "HISS": -0.38, "HSE06, relaxed": -0.1}, {"member": "cell 8, site 108 (GaZn3)", "r²SCAN": 0.73, "HSE06": 0.55, "DD-PBE0": 0.09, "HISS": 0.24, "HSE06, relaxed": 0.52}], "agreement": {"margin": 0.05, "all methods": {"on_each_member's_sign": {"agree": 2, "disagree": 5, "too_close_to_tell": 1}, "on_each_pair's_order": {"agree": 25, "disagree": 0, "too_close_to_tell": 3}}, "HSE06 against r²SCAN": {"on_each_member's_sign": {"agree": 4, "disagree": 1, "too_close_to_tell": 3}, "on_each_pair's_order": {"agree": 27, "disagree": 0, "too_close_to_tell": 1}, "mean_difference": -0.206, "mean_absolute_difference_as_percent_of_the_mean_size": 51.4, "mean_absolute_difference_in_changes_between_members_as_percent_of_their_mean_size": 13.9}, "DD-PBE0 against r²SCAN": {"on_each_member's_sign": {"agree": 2, "disagree": 5, "too_close_to_tell": 1}, "on_each_pair's_order": {"agree": 27, "disagree": 0, "too_close_to_tell": 1}, "mean_difference": -0.672, "mean_absolute_difference_as_percent_of_the_mean_size": 167.6, "mean_absolute_difference_in_changes_between_members_as_percent_of_their_mean_size": 18.0}, "HISS against r²SCAN": {"on_each_member's_sign": {"agree": 2, "disagree": 3, "too_close_to_tell": 3}, "on_each_pair's_order": {"agree": 25, "disagree": 0, "too_close_to_tell": 3}, "mean_difference": -0.542, "mean_absolute_difference_as_percent_of_the_mean_size": 135.2, "mean_absolute_difference_in_changes_between_members_as_percent_of_their_mean_size": 30.9}, "HSE06, relaxed against r²SCAN": {"on_each_member's_sign": {"agree": 3, "disagree": 1, "too_close_to_tell": 3}, "on_each_pair's_order": {"agree": 20, "disagree": 0, "too_close_to_tell": 1}, "mean_difference": -0.247, "mean_absolute_difference_as_percent_of_the_mean_size": 60.9, "mean_absolute_difference_in_changes_between_members_as_percent_of_their_mean_size": 9.5}}}, {"quantity": "the formation energy at charge +2, in eV", "methods_and_checks": ["Plane-wave PAW DFT, in periodic amorphous cells of about 72 metal atoms that a learned potential quenched and r²SCAN relaxed. r²SCAN found the structures, and the hybrids are single points there. DD-PBE0 has 1/ε∞ of exact exchange, and HISS is a double range-separated hybrid. \"HSE06, relaxed\" is no single point, but has each structure converged again in HSE06. At each charge DFT relaxed starting structures about the site, and for a full shell that stayed there a learned potential proposed more. The lowest form at the site was taken, which needn't be the lowest in the cell. Where hops were searched, it then settled, step by step, into any lower minimum that it reaches with its electrons kept, either over less than 0.2 eV or, if that minimum is no hop away, by a way no higher than its lowest hop. Values are for the settled form unless they say otherwise. At charge 0 only forms with both H on metals were searched, and others may lie lower. At +2, which was searched less widely, the pair is H₂, or one H on metal with a hydroxyl near it. A formation energy has the Fermi level at the conduction edge, counts O from ½O₂ and H from ½H₂ at rest, and has Kumagai and Oba's correction for a charge's images. A level (q/q′) is the Fermi level at which those charges tie. Levels are counted from the same method's conduction edge in the perfect cell, with its atoms at rest, so a negative one is in the gap and a positive one in the band. A site that has no such form, as one that traps nothing, has no value. From each method's conduction edge, 29 levels lay on average 0.57 eV higher in r²SCAN than in the RPA with G₀W₀'s edge, and 0.40 higher in HSE06 (19 and 14% of G₀W₀'s gap). DD-PBE0's and HISS's differed from the RPA's by 2 and 5% of it (root mean squares), though their gaps are 17% wider. In a larger sample r²SCAN's offset from the RPA was about 60% greater in Ga₂O₃ than in In-rich films, and HSE06's 35% (from seven and eight levels), so both probably understate a fall in levels with Ga. Shallow forms may ionise in a larger cell, and are commonest in films with little Ga. We found no measured thermodynamic level or formation energy of this defect in an amorphous film, so those and their trends with composition are unchecked. HSE06's gap of amorphous InGaZnO₄ is 21% under measured ones, and DD-PBE0's and HISS's are 8 to 9% over."], "members": [{"member": "cell 1, site 145 (Ga2Zn)", "r²SCAN": 2.49, "HSE06": 2.84, "DD-PBE0": 3.81, "HISS": 3.79, "HSE06, relaxed": 2.92}, {"member": "cell 2, site 85 (GaZn3)", "r²SCAN": 2.96, "HSE06": 3.29, "DD-PBE0": 4.28, "HISS": 4.26, "HSE06, relaxed": 3.34}, {"member": "cell 3, site 142 (In2GaZn)", "r²SCAN": 3.72, "HSE06": 4.15, "DD-PBE0": 5.17, "HISS": 5.31, "HSE06, relaxed": 4.2}, {"member": "cell 4, site 145 (In2Ga)", "r²SCAN": 3.49, "HSE06": 3.8, "DD-PBE0": 4.79, "HISS": 4.8, "HSE06, relaxed": 3.84}, {"member": "cell 5, site 78 (InGaZn2)", "r²SCAN": 2.62, "HSE06": 2.96, "DD-PBE0": 3.96, "HISS": 3.93, "HSE06, relaxed": 3.01}, {"member": "cell 6, site 122 (Ga2Zn2)", "r²SCAN": 3.28, "HSE06": 3.55, "DD-PBE0": 4.51, "HISS": 4.42, "HSE06, relaxed": 3.67}, {"member": "cell 7, site 104 (Ga2Zn)", "r²SCAN": 3.6, "HSE06": 3.99, "DD-PBE0": 4.96, "HISS": 4.92, "HSE06, relaxed": 4.06}, {"member": "cell 8, site 108 (GaZn3)", "r²SCAN": 2.78, "HSE06": 3.06, "DD-PBE0": 4.0, "HISS": 3.9, "HSE06, relaxed": 3.11}], "agreement": {"margin": 0.05, "all methods": {"on_each_member's_sign": {"agree": 8, "disagree": 0}, "on_each_pair's_order": {"agree": 27, "disagree": 0, "too_close_to_tell": 1}}, "HSE06 against r²SCAN": {"on_each_member's_sign": {"agree": 8, "disagree": 0}, "on_each_pair's_order": {"agree": 28, "disagree": 0}, "mean_difference": 0.337, "mean_absolute_difference_as_percent_of_the_mean_size": 10.8, "mean_absolute_difference_in_changes_between_members_as_percent_of_their_mean_size": 11.3}, "DD-PBE0 against r²SCAN": {"on_each_member's_sign": {"agree": 8, "disagree": 0}, "on_each_pair's_order": {"agree": 27, "disagree": 0, "too_close_to_tell": 1}, "mean_difference": 1.32, "mean_absolute_difference_as_percent_of_the_mean_size": 42.3, "mean_absolute_difference_in_changes_between_members_as_percent_of_their_mean_size": 14.9}, "HISS against r²SCAN": {"on_each_member's_sign": {"agree": 8, "disagree": 0}, "on_each_pair's_order": {"agree": 27, "disagree": 0, "too_close_to_tell": 1}, "mean_difference": 1.3, "mean_absolute_difference_as_percent_of_the_mean_size": 41.7, "mean_absolute_difference_in_changes_between_members_as_percent_of_their_mean_size": 26.5}, "HSE06, relaxed against r²SCAN": {"on_each_member's_sign": {"agree": 8, "disagree": 0}, "on_each_pair's_order": {"agree": 28, "disagree": 0}, "mean_difference": 0.401, "mean_absolute_difference_as_percent_of_the_mean_size": 12.9, "mean_absolute_difference_in_changes_between_members_as_percent_of_their_mean_size": 11.0}}}, {"quantity": "the formation energy at charge 0, in eV", "methods_and_checks": ["Plane-wave PAW DFT, in periodic amorphous cells of about 72 metal atoms that a learned potential quenched and r²SCAN relaxed. r²SCAN found the structures, and the hybrids are single points there. DD-PBE0 has 1/ε∞ of exact exchange, and HISS is a double range-separated hybrid. \"HSE06, relaxed\" is no single point, but has each structure converged again in HSE06. At each charge DFT relaxed starting structures about the site, and for a full shell that stayed there a learned potential proposed more. The lowest form at the site was taken, which needn't be the lowest in the cell. Where hops were searched, it then settled, step by step, into any lower minimum that it reaches with its electrons kept, either over less than 0.2 eV or, if that minimum is no hop away, by a way no higher than its lowest hop. Values are for the settled form unless they say otherwise. At charge 0 only forms with both H on metals were searched, and others may lie lower. At +2, which was searched less widely, the pair is H₂, or one H on metal with a hydroxyl near it. A formation energy has the Fermi level at the conduction edge, counts O from ½O₂ and H from ½H₂ at rest, and has Kumagai and Oba's correction for a charge's images. A level (q/q′) is the Fermi level at which those charges tie. Levels are counted from the same method's conduction edge in the perfect cell, with its atoms at rest, so a negative one is in the gap and a positive one in the band. A site that has no such form, as one that traps nothing, has no value. From each method's conduction edge, 29 levels lay on average 0.57 eV higher in r²SCAN than in the RPA with G₀W₀'s edge, and 0.40 higher in HSE06 (19 and 14% of G₀W₀'s gap). DD-PBE0's and HISS's differed from the RPA's by 2 and 5% of it (root mean squares), though their gaps are 17% wider. In a larger sample r²SCAN's offset from the RPA was about 60% greater in Ga₂O₃ than in In-rich films, and HSE06's 35% (from seven and eight levels), so both probably understate a fall in levels with Ga. Shallow forms may ionise in a larger cell, and are commonest in films with little Ga. We found no measured thermodynamic level or formation energy of this defect in an amorphous film, so those and their trends with composition are unchecked. HSE06's gap of amorphous InGaZnO₄ is 21% under measured ones, and DD-PBE0's and HISS's are 8 to 9% over."], "members": [{"member": "cell 1, site 145 (Ga2Zn)", "r²SCAN": 4.17, "HSE06": 4.17, "DD-PBE0": 4.22, "HISS": 4.45, "HSE06, relaxed": 4.16}, {"member": "cell 2, site 85 (GaZn3)", "r²SCAN": 4.44, "HSE06": 4.3, "DD-PBE0": 4.31, "HISS": 4.52, "HSE06, relaxed": 4.3}, {"member": "cell 3, site 142 (In2GaZn)", "r²SCAN": 4.45, "HSE06": 4.27, "DD-PBE0": 4.29, "HISS": 4.5}, {"member": "cell 4, site 145 (In2Ga)", "r²SCAN": 4.06, "HSE06": 3.85, "DD-PBE0": 3.87, "HISS": 4.04, "HSE06, relaxed": 3.85}, {"member": "cell 5, site 78 (InGaZn2)", "r²SCAN": 3.64, "HSE06": 3.52, "DD-PBE0": 3.54, "HISS": 3.71, "HSE06, relaxed": 3.52}, {"member": "cell 6, site 122 (Ga2Zn2)", "r²SCAN": 4.37, "HSE06": 4.28, "DD-PBE0": 4.29, "HISS": 4.44, "HSE06, relaxed": 4.26}, {"member": "cell 7, site 104 (Ga2Zn)", "r²SCAN": 4.27, "HSE06": 4.27, "DD-PBE0": 4.3, "HISS": 4.52, "HSE06, relaxed": 4.26}, {"member": "cell 8, site 108 (GaZn3)", "r²SCAN": 4.25, "HSE06": 4.15, "DD-PBE0": 4.17, "HISS": 4.38, "HSE06, relaxed": 4.14}], "agreement": {"margin": 0.05, "all methods": {"on_each_member's_sign": {"agree": 8, "disagree": 0}, "on_each_pair's_order": {"agree": 18, "disagree": 2, "too_close_to_tell": 8}}, "HSE06 against r²SCAN": {"on_each_member's_sign": {"agree": 8, "disagree": 0}, "on_each_pair's_order": {"agree": 20, "disagree": 0, "too_close_to_tell": 8}, "mean_difference": -0.105, "mean_absolute_difference_as_percent_of_the_mean_size": 2.5, "mean_absolute_difference_in_changes_between_members_as_percent_of_their_mean_size": 31.0}, "DD-PBE0 against r²SCAN": {"on_each_member's_sign": {"agree": 8, "disagree": 0}, "on_each_pair's_order": {"agree": 20, "disagree": 0, "too_close_to_tell": 8}, "mean_difference": -0.0825, "mean_absolute_difference_as_percent_of_the_mean_size": 2.4, "mean_absolute_difference_in_changes_between_members_as_percent_of_their_mean_size": 34.2}, "HISS against r²SCAN": {"on_each_member's_sign": {"agree": 8, "disagree": 0}, "on_each_pair's_order": {"agree": 20, "disagree": 2, "too_close_to_tell": 6}, "mean_difference": 0.114, "mean_absolute_difference_as_percent_of_the_mean_size": 2.8, "mean_absolute_difference_in_changes_between_members_as_percent_of_their_mean_size": 40.2}, "HSE06, relaxed against r²SCAN": {"on_each_member's_sign": {"agree": 7, "disagree": 0}, "on_each_pair's_order": {"agree": 16, "disagree": 0, "too_close_to_tell": 5}, "mean_difference": -0.101, "mean_absolute_difference_as_percent_of_the_mean_size": 2.4, "mean_absolute_difference_in_changes_between_members_as_percent_of_their_mean_size": 27.9}}}, {"quantity": "the energy of filling the same site's vacancy from H₂, from charge 0 to 0, for each H and with electrons at the conduction edge, in eV", "methods_and_checks": ["Plane-wave PAW DFT, in periodic amorphous cells of about 72 metal atoms that a learned potential quenched and r²SCAN relaxed. r²SCAN found the structures, and the hybrids are single points there. DD-PBE0 has 1/ε∞ of exact exchange, and HISS is a double range-separated hybrid. \"HSE06, relaxed\" is no single point, but has each structure converged again in HSE06. At each charge DFT relaxed starting structures about the site, and for a full shell that stayed there a learned potential proposed more. The lowest form at the site was taken, which needn't be the lowest in the cell. Where hops were searched, it then settled, step by step, into any lower minimum that it reaches with its electrons kept, either over less than 0.2 eV or, if that minimum is no hop away, by a way no higher than its lowest hop. Values are for the settled form unless they say otherwise. At charge 0 only forms with both H on metals were searched, and others may lie lower. At +2, which was searched less widely, the pair is H₂, or one H on metal with a hydroxyl near it. A formation energy has the Fermi level at the conduction edge, counts O from ½O₂ and H from ½H₂ at rest, and has Kumagai and Oba's correction for a charge's images. A level (q/q′) is the Fermi level at which those charges tie. Levels are counted from the same method's conduction edge in the perfect cell, with its atoms at rest, so a negative one is in the gap and a positive one in the band. A site that has no such form, as one that traps nothing, has no value. From each method's conduction edge, 29 levels lay on average 0.57 eV higher in r²SCAN than in the RPA with G₀W₀'s edge, and 0.40 higher in HSE06 (19 and 14% of G₀W₀'s gap). DD-PBE0's and HISS's differed from the RPA's by 2 and 5% of it (root mean squares), though their gaps are 17% wider. In a larger sample r²SCAN's offset from the RPA was about 60% greater in Ga₂O₃ than in In-rich films, and HSE06's 35% (from seven and eight levels), so both probably understate a fall in levels with Ga. Shallow forms may ionise in a larger cell, and are commonest in films with little Ga. We found no measured thermodynamic level or formation energy of this defect in an amorphous film, so those and their trends with composition are unchecked. HSE06's gap of amorphous InGaZnO₄ is 21% under measured ones, and DD-PBE0's and HISS's are 8 to 9% over."], "members": [{"member": "cell 1, site 145 (Ga2Zn)", "r²SCAN": 0.28, "HSE06": 0.34, "DD-PBE0": 0.32, "HISS": 0.3, "HSE06, relaxed": 0.33}, {"member": "cell 2, site 85 (GaZn3)", "r²SCAN": 0.32, "HSE06": 0.33, "DD-PBE0": 0.28, "HISS": 0.21, "HSE06, relaxed": 0.33}, {"member": "cell 3, site 142 (In2GaZn)", "r²SCAN": 0.45, "HSE06": 0.46, "DD-PBE0": 0.44, "HISS": 0.39}, {"member": "cell 4, site 145 (In2Ga)", "r²SCAN": 0.19, "HSE06": 0.2, "DD-PBE0": 0.15, "HISS": 0.06, "HSE06, relaxed": 0.19}, {"member": "cell 5, site 78 (InGaZn2)", "r²SCAN": 0.32, "HSE06": 0.36, "DD-PBE0": 0.32, "HISS": 0.25, "HSE06, relaxed": 0.36}, {"member": "cell 6, site 122 (Ga2Zn2)", "r²SCAN": 0.25, "HSE06": 0.29, "DD-PBE0": 0.24, "HISS": 0.13, "HSE06, relaxed": 0.28}, {"member": "cell 7, site 104 (Ga2Zn)", "r²SCAN": 0.24, "HSE06": 0.29, "DD-PBE0": 0.28, "HISS": 0.25, "HSE06, relaxed": 0.28}, {"member": "cell 8, site 108 (GaZn3)", "r²SCAN": 0.1, "HSE06": 0.13, "DD-PBE0": 0.11, "HISS": 0.09, "HSE06, relaxed": 0.13}], "agreement": {"margin": 0.05, "all methods": {"on_each_member's_sign": {"agree": 8, "disagree": 0}, "on_each_pair's_order": {"agree": 16, "disagree": 0, "too_close_to_tell": 12}}, "HSE06 against r²SCAN": {"on_each_member's_sign": {"agree": 8, "disagree": 0}, "on_each_pair's_order": {"agree": 19, "disagree": 0, "too_close_to_tell": 9}, "mean_difference": 0.0312, "mean_absolute_difference_as_percent_of_the_mean_size": 11.6, "mean_absolute_difference_in_changes_between_members_as_percent_of_their_mean_size": 19.3}, "DD-PBE0 against r²SCAN": {"on_each_member's_sign": {"agree": 8, "disagree": 0}, "on_each_pair's_order": {"agree": 17, "disagree": 0, "too_close_to_tell": 11}, "mean_difference": -0.00125, "mean_absolute_difference_as_percent_of_the_mean_size": 8.8, "mean_absolute_difference_in_changes_between_members_as_percent_of_their_mean_size": 30.6}, "HISS against r²SCAN": {"on_each_member's_sign": {"agree": 8, "disagree": 0}, "on_each_pair's_order": {"agree": 17, "disagree": 0, "too_close_to_tell": 11}, "mean_difference": -0.0588, "mean_absolute_difference_as_percent_of_the_mean_size": 24.7, "mean_absolute_difference_in_changes_between_members_as_percent_of_their_mean_size": 59.6}, "HSE06, relaxed against r²SCAN": {"on_each_member's_sign": {"agree": 7, "disagree": 0}, "on_each_pair's_order": {"agree": 12, "disagree": 0, "too_close_to_tell": 9}, "mean_difference": 0.0286, "mean_absolute_difference_as_percent_of_the_mean_size": 11.8, "mean_absolute_difference_in_changes_between_members_as_percent_of_their_mean_size": 22.9}}}, {"quantity": "the energy of filling the same site's vacancy from H₂, from charge +2 to 0, for each H and with electrons at the conduction edge, in eV", "methods_and_checks": ["Plane-wave PAW DFT, in periodic amorphous cells of about 72 metal atoms that a learned potential quenched and r²SCAN relaxed. r²SCAN found the structures, and the hybrids are single points there. DD-PBE0 has 1/ε∞ of exact exchange, and HISS is a double range-separated hybrid. \"HSE06, relaxed\" is no single point, but has each structure converged again in HSE06. At each charge DFT relaxed starting structures about the site, and for a full shell that stayed there a learned potential proposed more. The lowest form at the site was taken, which needn't be the lowest in the cell. Where hops were searched, it then settled, step by step, into any lower minimum that it reaches with its electrons kept, either over less than 0.2 eV or, if that minimum is no hop away, by a way no higher than its lowest hop. Values are for the settled form unless they say otherwise. At charge 0 only forms with both H on metals were searched, and others may lie lower. At +2, which was searched less widely, the pair is H₂, or one H on metal with a hydroxyl near it. A formation energy has the Fermi level at the conduction edge, counts O from ½O₂ and H from ½H₂ at rest, and has Kumagai and Oba's correction for a charge's images. A level (q/q′) is the Fermi level at which those charges tie. Levels are counted from the same method's conduction edge in the perfect cell, with its atoms at rest, so a negative one is in the gap and a positive one in the band. A site that has no such form, as one that traps nothing, has no value. From each method's conduction edge, 29 levels lay on average 0.57 eV higher in r²SCAN than in the RPA with G₀W₀'s edge, and 0.40 higher in HSE06 (19 and 14% of G₀W₀'s gap). DD-PBE0's and HISS's differed from the RPA's by 2 and 5% of it (root mean squares), though their gaps are 17% wider. In a larger sample r²SCAN's offset from the RPA was about 60% greater in Ga₂O₃ than in In-rich films, and HSE06's 35% (from seven and eight levels), so both probably understate a fall in levels with Ga. Shallow forms may ionise in a larger cell, and are commonest in films with little Ga. We found no measured thermodynamic level or formation energy of this defect in an amorphous film, so those and their trends with composition are unchecked. HSE06's gap of amorphous InGaZnO₄ is 21% under measured ones, and DD-PBE0's and HISS's are 8 to 9% over."], "members": [{"member": "cell 1, site 145 (Ga2Zn)", "r²SCAN": -0.15, "HSE06": -0.35, "DD-PBE0": -0.86, "HISS": -0.85, "HSE06, relaxed": -0.4}, {"member": "cell 2, site 85 (GaZn3)", "r²SCAN": 0.4, "HSE06": 0.14, "DD-PBE0": -0.38, "HISS": -0.35, "HSE06, relaxed": 0.11}, {"member": "cell 3, site 142 (In2GaZn)", "r²SCAN": 0.19, "HSE06": -0.13, "DD-PBE0": -0.65, "HISS": -0.62}, {"member": "cell 4, site 145 (In2Ga)", "r²SCAN": 0.32, "HSE06": 0.09, "DD-PBE0": -0.41, "HISS": -0.3, "HSE06, relaxed": 0.07}, {"member": "cell 5, site 78 (InGaZn2)", "r²SCAN": -0.19, "HSE06": -0.46, "DD-PBE0": -0.97, "HISS": -0.92, "HSE06, relaxed": -0.49}, {"member": "cell 6, site 122 (Ga2Zn2)", "r²SCAN": 0.39, "HSE06": 0.24, "DD-PBE0": -0.24, "HISS": -0.14, "HSE06, relaxed": 0.17}, {"member": "cell 7, site 104 (Ga2Zn)", "r²SCAN": 0.1, "HSE06": -0.19, "DD-PBE0": -0.7, "HISS": -0.67, "HSE06, relaxed": -0.24}, {"member": "cell 8, site 108 (GaZn3)", "r²SCAN": 0.57, "HSE06": 0.35, "DD-PBE0": -0.16, "HISS": -0.14, "HSE06, relaxed": 0.3}], "agreement": {"margin": 0.05, "all methods": {"on_each_member's_sign": {"agree": 2, "disagree": 6}, "on_each_pair's_order": {"agree": 23, "disagree": 0, "too_close_to_tell": 5}}, "HSE06 against r²SCAN": {"on_each_member's_sign": {"agree": 6, "disagree": 2}, "on_each_pair's_order": {"agree": 25, "disagree": 0, "too_close_to_tell": 3}, "mean_difference": -0.242, "mean_absolute_difference_as_percent_of_the_mean_size": 84.0, "mean_absolute_difference_in_changes_between_members_as_percent_of_their_mean_size": 20.1}, "DD-PBE0 against r²SCAN": {"on_each_member's_sign": {"agree": 2, "disagree": 6}, "on_each_pair's_order": {"agree": 24, "disagree": 0, "too_close_to_tell": 4}, "mean_difference": -0.75, "mean_absolute_difference_as_percent_of_the_mean_size": 259.7, "mean_absolute_difference_in_changes_between_members_as_percent_of_their_mean_size": 23.4}, "HISS against r²SCAN": {"on_each_member's_sign": {"agree": 2, "disagree": 6}, "on_each_pair's_order": {"agree": 23, "disagree": 0, "too_close_to_tell": 5}, "mean_difference": -0.703, "mean_absolute_difference_as_percent_of_the_mean_size": 243.3, "mean_absolute_difference_in_changes_between_members_as_percent_of_their_mean_size": 31.8}, "HSE06, relaxed against r²SCAN": {"on_each_member's_sign": {"agree": 6, "disagree": 1}, "on_each_pair's_order": {"agree": 18, "disagree": 0, "too_close_to_tell": 3}, "mean_difference": -0.274, "mean_absolute_difference_as_percent_of_the_mean_size": 90.6, "mean_absolute_difference_in_changes_between_members_as_percent_of_their_mean_size": 13.6}}}, {"quantity": "the barrier of the lowest hop found at charge 0 (H moves among the metals), in eV", "methods_and_checks": ["Plane-wave PAW DFT, in periodic amorphous cells of about 72 metal atoms that a learned potential quenched and r²SCAN relaxed. r²SCAN found the structures, and the hybrids are single points there. DD-PBE0 has 1/ε∞ of exact exchange, and HISS is a double range-separated hybrid. \"HSE06, relaxed\" is no single point, but has each structure converged again in HSE06. At each charge DFT relaxed starting structures about the site, and for a full shell that stayed there a learned potential proposed more. The lowest form at the site was taken, which needn't be the lowest in the cell. Where hops were searched, it then settled, step by step, into any lower minimum that it reaches with its electrons kept, either over less than 0.2 eV or, if that minimum is no hop away, by a way no higher than its lowest hop. Values are for the settled form unless they say otherwise. At charge 0 only forms with both H on metals were searched, and others may lie lower. At +2, which was searched less widely, the pair is H₂, or one H on metal with a hydroxyl near it. A hop moves an O or H by over 1.5 Å to another site, or changes what an H is bonded to. It keeps any trapped electrons at every minimum and saddle on its way, and in r²SCAN has a barrier back of at least 0.15 eV. Its barrier is r²SCAN's highest saddle over the start, with no zero-point energy or correction for images. Where it has several, those within 0.1 eV of that one were tested too, and some lower ones, as where its prefactor is large. Its rate adds the waiting time over any of them that lengthens the wait by a quarter or more in some method. An untested one may still be the slowest. A rate is along that one way, and counts no time in any minimum but the start. A hop's end may fall further. A single hop may be undone, so these aren't the activation energies of diffusion. A hop is a site's lowest of its sort in r²SCAN, even where the defect would sooner ionise. A site has no value where none of that sort was converged, and may have none where its search suggests a lower one, so those that have one needn't be typical. Nor has it one in a method in which the hop is shallow, with a filled level at its start or a counted saddle over the conduction edge or within 0.3 eV of it. Against the RPA at the same structures, 36 barriers of defects with H were on average 12% lower in r²SCAN, and 7 to 8% in HSE06 and DD-PBE0, while HISS's scattered by 12%. For 24 of bare vacancies, the root mean square difference was 5% in HSE06 and DD-PBE0, 10% in r²SCAN and 14% in HISS. Converged again in cells eight times as large, in r²SCAN at the lower cutoff, 61 barriers moved by 0.10 eV (root mean square; 12% of their mean), and most where the defect rearranges the film widely. Nine more had saddles whose filled level lay over r²SCAN's conduction edge or within 0.3 eV of it, and at least four of those ionised. Even with their electrons kept at the defect, the nine fell by 25% on average (17% in HSE06 at those structures), and two by over 75%. We found no measured barrier or rate that is known to be this defect's, so these values are unchecked. Models of films' anneals and transistors' drift that were built on like calculations have missed their tests against measurements."], "members": [{"member": "cell 1, site 145 (Ga2Zn)", "r²SCAN": 0.8, "HSE06": 0.77, "DD-PBE0": 0.77, "HISS": 0.8, "HSE06, relaxed": 0.77}, {"member": "cell 2, site 85 (GaZn3)", "r²SCAN": 0.21, "HSE06": 0.37, "DD-PBE0": 0.44, "HISS": 0.66, "HSE06, relaxed": 0.37}, {"member": "cell 3, site 142 (In2GaZn)", "r²SCAN": 0.81, "HSE06": 0.93, "DD-PBE0": 0.97}, {"member": "cell 4, site 145 (In2Ga)", "HSE06": 1.26, "DD-PBE0": 1.31, "HISS": 1.45}, {"member": "cell 5, site 78 (InGaZn2)", "r²SCAN": 0.32, "HSE06": 0.33, "DD-PBE0": 0.34, "HISS": 0.35, "HSE06, relaxed": 0.33}, {"member": "cell 6, site 122 (Ga2Zn2)", "r²SCAN": 0.63, "HSE06": 0.64, "DD-PBE0": 0.68, "HISS": 0.82, "HSE06, relaxed": 0.66}, {"member": "cell 8, site 108 (GaZn3)", "r²SCAN": 0.5, "HSE06": 0.52, "DD-PBE0": 0.53, "HISS": 0.58, "HSE06, relaxed": 0.52}]}, {"quantity": "the barrier of the lowest hop found at charge 0 (from two H on metals to H₂), in eV", "methods_and_checks": ["Plane-wave PAW DFT, in periodic amorphous cells of about 72 metal atoms that a learned potential quenched and r²SCAN relaxed. r²SCAN found the structures, and the hybrids are single points there. DD-PBE0 has 1/ε∞ of exact exchange, and HISS is a double range-separated hybrid. \"HSE06, relaxed\" is no single point, but has each structure converged again in HSE06. At each charge DFT relaxed starting structures about the site, and for a full shell that stayed there a learned potential proposed more. The lowest form at the site was taken, which needn't be the lowest in the cell. Where hops were searched, it then settled, step by step, into any lower minimum that it reaches with its electrons kept, either over less than 0.2 eV or, if that minimum is no hop away, by a way no higher than its lowest hop. Values are for the settled form unless they say otherwise. At charge 0 only forms with both H on metals were searched, and others may lie lower. At +2, which was searched less widely, the pair is H₂, or one H on metal with a hydroxyl near it. A hop moves an O or H by over 1.5 Å to another site, or changes what an H is bonded to. It keeps any trapped electrons at every minimum and saddle on its way, and in r²SCAN has a barrier back of at least 0.15 eV. Its barrier is r²SCAN's highest saddle over the start, with no zero-point energy or correction for images. Where it has several, those within 0.1 eV of that one were tested too, and some lower ones, as where its prefactor is large. Its rate adds the waiting time over any of them that lengthens the wait by a quarter or more in some method. An untested one may still be the slowest. A rate is along that one way, and counts no time in any minimum but the start. A hop's end may fall further. A single hop may be undone, so these aren't the activation energies of diffusion. A hop is a site's lowest of its sort in r²SCAN, even where the defect would sooner ionise. A site has no value where none of that sort was converged, and may have none where its search suggests a lower one, so those that have one needn't be typical. Nor has it one in a method in which the hop is shallow, with a filled level at its start or a counted saddle over the conduction edge or within 0.3 eV of it. Against the RPA at the same structures, 36 barriers of defects with H were on average 12% lower in r²SCAN, and 7 to 8% in HSE06 and DD-PBE0, while HISS's scattered by 12%. For 24 of bare vacancies, the root mean square difference was 5% in HSE06 and DD-PBE0, 10% in r²SCAN and 14% in HISS. Converged again in cells eight times as large, in r²SCAN at the lower cutoff, 61 barriers moved by 0.10 eV (root mean square; 12% of their mean), and most where the defect rearranges the film widely. Nine more had saddles whose filled level lay over r²SCAN's conduction edge or within 0.3 eV of it, and at least four of those ionised. Even with their electrons kept at the defect, the nine fell by 25% on average (17% in HSE06 at those structures), and two by over 75%. We found no measured barrier or rate that is known to be this defect's, so these values are unchecked. Models of films' anneals and transistors' drift that were built on like calculations have missed their tests against measurements."], "members": [{"member": "cell 1, site 145 (Ga2Zn)", "r²SCAN": 1.43, "HSE06": 1.44, "DD-PBE0": 1.46, "HISS": 1.51, "HSE06, relaxed": 1.44}, {"member": "cell 2, site 85 (GaZn3)", "HSE06": 1.56, "DD-PBE0": 1.69, "HISS": 1.9, "HSE06, relaxed": 1.55}, {"member": "cell 3, site 142 (In2GaZn)", "r²SCAN": 1.05, "HSE06": 1.15, "DD-PBE0": 1.18, "HISS": 1.19}, {"member": "cell 4, site 145 (In2Ga)", "r²SCAN": 1.19, "HSE06": 1.34, "DD-PBE0": 1.45, "HISS": 1.69, "HSE06, relaxed": 1.33}, {"member": "cell 5, site 78 (InGaZn2)", "r²SCAN": 1.4, "HSE06": 1.48, "DD-PBE0": 1.55, "HISS": 1.69, "HSE06, relaxed": 1.48}, {"member": "cell 6, site 122 (Ga2Zn2)", "r²SCAN": 1.48, "HSE06": 1.58, "DD-PBE0": 1.66, "HISS": 1.82, "HSE06, relaxed": 1.58}, {"member": "cell 7, site 104 (Ga2Zn)", "r²SCAN": 1.04, "HSE06": 1.12, "DD-PBE0": 1.17, "HISS": 1.29, "HSE06, relaxed": 1.13}, {"member": "cell 8, site 108 (GaZn3)", "r²SCAN": 1.36, "HSE06": 1.51, "DD-PBE0": 1.6, "HISS": 1.71, "HSE06, relaxed": 1.51}], "agreement": {"margin": 0.05, "all methods": {"on_each_member's_sign": {"agree": 8, "disagree": 0}, "on_each_pair's_order": {"agree": 18, "disagree": 2, "too_close_to_tell": 8}}, "DD-PBE0 against HSE06": {"on_each_member's_sign": {"agree": 8, "disagree": 0}, "on_each_pair's_order": {"agree": 22, "disagree": 0, "too_close_to_tell": 6}, "mean_difference": 0.0725, "mean_absolute_difference_as_percent_of_the_mean_size": 5.2, "mean_absolute_difference_in_changes_between_members_as_percent_of_their_mean_size": 22.3}, "HISS against HSE06": {"on_each_member's_sign": {"agree": 8, "disagree": 0}, "on_each_pair's_order": {"agree": 20, "disagree": 1, "too_close_to_tell": 7}, "mean_difference": 0.202, "mean_absolute_difference_as_percent_of_the_mean_size": 14.5, "mean_absolute_difference_in_changes_between_members_as_percent_of_their_mean_size": 64.3}, "r²SCAN against HSE06": {"on_each_member's_sign": {"agree": 7, "disagree": 0}, "on_each_pair's_order": {"agree": 16, "disagree": 1, "too_close_to_tell": 4}, "mean_difference": -0.0957, "mean_absolute_difference_as_percent_of_the_mean_size": 7.0, "mean_absolute_difference_in_changes_between_members_as_percent_of_their_mean_size": 25.9}, "HSE06, relaxed against HSE06": {"on_each_member's_sign": {"agree": 7, "disagree": 0}, "on_each_pair's_order": {"agree": 17, "disagree": 0, "too_close_to_tell": 4}, "mean_difference": -0.00143, "mean_absolute_difference_as_percent_of_the_mean_size": 0.3, "mean_absolute_difference_in_changes_between_members_as_percent_of_their_mean_size": 4.2}}}, {"quantity": "the barrier of the lowest hop found at charge 0 (from two H on metals to one H on metal and a hydroxyl), in eV", "methods_and_checks": ["Plane-wave PAW DFT, in periodic amorphous cells of about 72 metal atoms that a learned potential quenched and r²SCAN relaxed. r²SCAN found the structures, and the hybrids are single points there. DD-PBE0 has 1/ε∞ of exact exchange, and HISS is a double range-separated hybrid. \"HSE06, relaxed\" is no single point, but has each structure converged again in HSE06. At each charge DFT relaxed starting structures about the site, and for a full shell that stayed there a learned potential proposed more. The lowest form at the site was taken, which needn't be the lowest in the cell. Where hops were searched, it then settled, step by step, into any lower minimum that it reaches with its electrons kept, either over less than 0.2 eV or, if that minimum is no hop away, by a way no higher than its lowest hop. Values are for the settled form unless they say otherwise. At charge 0 only forms with both H on metals were searched, and others may lie lower. At +2, which was searched less widely, the pair is H₂, or one H on metal with a hydroxyl near it. A hop moves an O or H by over 1.5 Å to another site, or changes what an H is bonded to. It keeps any trapped electrons at every minimum and saddle on its way, and in r²SCAN has a barrier back of at least 0.15 eV. Its barrier is r²SCAN's highest saddle over the start, with no zero-point energy or correction for images. Where it has several, those within 0.1 eV of that one were tested too, and some lower ones, as where its prefactor is large. Its rate adds the waiting time over any of them that lengthens the wait by a quarter or more in some method. An untested one may still be the slowest. A rate is along that one way, and counts no time in any minimum but the start. A hop's end may fall further. A single hop may be undone, so these aren't the activation energies of diffusion. A hop is a site's lowest of its sort in r²SCAN, even where the defect would sooner ionise. A site has no value where none of that sort was converged, and may have none where its search suggests a lower one, so those that have one needn't be typical. Nor has it one in a method in which the hop is shallow, with a filled level at its start or a counted saddle over the conduction edge or within 0.3 eV of it. Against the RPA at the same structures, 36 barriers of defects with H were on average 12% lower in r²SCAN, and 7 to 8% in HSE06 and DD-PBE0, while HISS's scattered by 12%. For 24 of bare vacancies, the root mean square difference was 5% in HSE06 and DD-PBE0, 10% in r²SCAN and 14% in HISS. Converged again in cells eight times as large, in r²SCAN at the lower cutoff, 61 barriers moved by 0.10 eV (root mean square; 12% of their mean), and most where the defect rearranges the film widely. Nine more had saddles whose filled level lay over r²SCAN's conduction edge or within 0.3 eV of it, and at least four of those ionised. Even with their electrons kept at the defect, the nine fell by 25% on average (17% in HSE06 at those structures), and two by over 75%. We found no measured barrier or rate that is known to be this defect's, so these values are unchecked. Models of films' anneals and transistors' drift that were built on like calculations have missed their tests against measurements."], "members": [{"member": "cell 2, site 85 (GaZn3)", "HSE06": 1.7, "DD-PBE0": 1.82, "HISS": 2.02, "HSE06, relaxed": 1.7}, {"member": "cell 3, site 142 (In2GaZn)", "r²SCAN": 0.83, "HSE06": 0.92, "DD-PBE0": 0.96, "HISS": 1.02}, {"member": "cell 4, site 145 (In2Ga)", "HSE06": 1.15, "DD-PBE0": 1.21, "HISS": 1.35, "HSE06, relaxed": 1.15}, {"member": "cell 5, site 78 (InGaZn2)", "r²SCAN": 1.2, "HSE06": 1.24, "DD-PBE0": 1.32, "HISS": 1.5, "HSE06, relaxed": 1.23}, {"member": "cell 6, site 122 (Ga2Zn2)", "r²SCAN": 2.38, "HSE06": 2.44, "DD-PBE0": 2.5, "HISS": 2.68, "HSE06, relaxed": 2.45}, {"member": "cell 7, site 104 (Ga2Zn)", "r²SCAN": 1.34, "HSE06": 1.43, "DD-PBE0": 1.49, "HISS": 1.64, "HSE06, relaxed": 1.44}, {"member": "cell 8, site 108 (GaZn3)", "r²SCAN": 1.03, "HSE06": 1.12, "DD-PBE0": 1.2, "HISS": 1.36, "HSE06, relaxed": 1.13}]}]}